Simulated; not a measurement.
{"formula": "Hf3FePd12", "space_group": "P4/mmm", "property": "relaxed structure and formation energy", "method": {"name": "r²SCAN", "program": "dft", "known_error": "On magnetic metals in our tests, it missed measured formation enthalpies by 0.08 eV per atom and volumes by 2% on average. Its competing phases and elements may have used any of our builds. Put on one zero, their energies agreed within 0.13 meV per atom in nine of ten, but about one magnetic run in fifty ended in another state."}, "notes": ["A learned potential took the relaxation's first steps, and DFT finished it. No distortion of lower symmetry was looked for, except any that an order of spins or orbitals brings, so the crystal may be unstable against one.", "The values with spin–orbit coupling rest on a further run, with no atom moved and the spins started along c. All the others leave it out.", "The hull is built from a list of measured and predicted phases of these elements, in the same method. Most of those were relaxed by a learned potential and then loosely by DFT, which in a few left the potential's cell as it was.", "In our tests the cohesive energies of 22 transition metals missed by 0.4 eV per atom on average, and a compound carries its elements' errors in proportion.", "The states at the Fermi level are averaged over about 0.1 eV.", "A label such as Hf1 counts that element's sites, in the structure's order.", "The formation energy is relative to hcp Hf, ferromagnetic bcc Fe and fcc Pd (ferromagnetic in r²SCAN, unlike the real metal; the moments lower that metal by about 10 meV per Pd atom).", "Our list of phases has no other structure of this formula, so none was compared.", "r²SCAN puts the magnetic metals Cr, Fe and Co too low in energy beside many of their compounds, so one that has been made can seem unstable, most of all where that element is among its competing phases. In our tests, the formation energies of CoSb, Co₂P, Zr₂Co, HfCo₂, FeGe, FeSi and Cr₃Si lay about 0.1 to 0.2 eV per atom above measured ones, but those of Pt's alloys with Cr or Fe (CrPt₃, FePt, FePt₃ and Fe₃Pt) lay about as far below.", "r²SCAN can give a metal moments that are too large, or that the real one lacks, and can choose the wrong order."], "values": {"formation_energy_eV_per_atom": -0.71, "energy_above_hull_meV_per_atom": 0, "cohesive_energy_eV_per_atom": 5.27, "band_gap_eV": 0.0, "states_at_fermi_level_per_eV_per_atom": 0.1, "unenhanced_sommerfeld_coefficient_mJ_per_K2_per_mol_of_atoms": 0.23, "density_g_per_cm3": 12.55, "volume_Å3_per_atom": 15.45, "magnetic_order": "antiferromagnetic", "kind_of_order_is_decided_in_this_method": true, "net_moment_μB_per_formula_unit": 0.0, "formation_energy_with_spin_orbit_eV_per_atom": -0.709, "band_gap_with_spin_orbit_eV": 0.0, "states_at_fermi_level_with_spin_orbit_per_eV_per_atom": 0.1, "dimensions_of_bonding": 3, "is_polar": false, "nearest_neighbours_Å": {"Fe–Pd": 2.75, "Pd–Pd": 2.75, "Hf–Pd": 2.76}, "neighbours": {"Hf1 and Hf2": "12 Pd at 2.76 to 2.86 Å [cuboctahedron]", "Fe": "12 Pd (8 at 2.75 and 4 at 2.80 Å) [cuboctahedron]", "Pd1 and Pd3": "4 Hf at 2.80 Å and 8 Pd at 2.80 to 2.82 Å [cuboctahedron]", "Pd2": "8 Pd at 2.75 Å and 4 Fe at 2.80 Å [cuboctahedron]", "Pd4": "8 Pd (6 at 2.80 and 2 at 2.81 Å) and 4 Hf (2 at 2.81 and 2 at 2.86 Å) [cuboctahedron]", "Pd5": "2 Fe at 2.75 Å, 8 Pd (2 at 2.75, 4 at 2.80 and 2 at 2.82 Å) and 2 Hf at 2.76 Å [cuboctahedron]"}, "shortest_distances_of_other_pairs_Å": {"Hf–Fe": 3.84, "Hf–Hf": 3.96, "Fe–Fe": 3.96}, "lowest_mixture_of_other_formulas": [{"formula": "Hf4FePd15", "space_group": "P4/mmm", "share_of_atoms": 0.625, "formation_energy_eV_per_atom": -0.745, "structure_is_by_analogy": true}, {"formula": "Hf2FePd9", "space_group": "P4/mmm", "share_of_atoms": 0.375, "formation_energy_eV_per_atom": -0.649, "structure_is_from": "Alexandria"}], "energy_above_that_mixture_meV_per_atom": -1}, "structure": {"cell": {"a": 3.958, "c": 15.782}, "sites": [["Hf", "1a", 0, 0, 0], ["Hf", "2g", 0, 0, 0.2567], ["Fe", "1b", 0, 0, 0.5], ["Pd", "1c", 0.5, 0.5, 0], ["Pd", "1d", 0.5, 0.5, 0.5], ["Pd", "2h", 0.5, 0.5, 0.2519], ["Pd", "4i", 0, 0.5, 0.126], ["Pd", "4i", 0, 0.5, 0.3789]], "relaxed_in": "r²SCAN", "before_relaxation": {"source": "a calculated one from the Alexandria database", "space_group": "P4/mmm", "cell": {"a": 3.988, "c": 15.907}, "sites": [["Hf", "1a", 0, 0, 0], ["Hf", "2g", 0, 0, 0.2566], ["Fe", "1b", 0, 0, 0.5], ["Pd", "1c", 0.5, 0.5, 0], ["Pd", "1d", 0.5, 0.5, 0.5], ["Pd", "2h", 0.5, 0.5, 0.2518], ["Pd", "4i", 0, 0.5, 0.1259], ["Pd", "4i", 0, 0.5, 0.3788]]}}, "notes_on_the_results": {"notes": ["The relaxed crystal is itself among the listed phases, one from Alexandria."]}, "run_times": {"relaxation_and_ground_state": ["The learned potential PET-OMat, first guess at the structure, which DFT may not use (16 atoms): 8 s on 4 vCPUs (Intel Xeon).", "r²SCAN single point, 2 runs (16 atoms): 21 s (32 k-points, spin-polarised) and 21 s (196 k-points, light settings) on 4 vCPUs (AMD EPYC).", "r²SCAN single point, 10 runs (spin-polarised): from 11 s (16 atoms, 196 k-points, light settings) to 2.1 min (32 atoms, 288 k-points) on 16 vCPUs (AMD EPYC), summing to 6.0 min.", "r²SCAN relaxation (16 atoms, 196 k-points, spin-polarised, 5 steps): 24 s on 16 vCPUs (AMD EPYC).", "r²SCAN single point with band energies (32 atoms, 288 k-points, bands at 118 k-points, spin-polarised): 3.4 min on 16 vCPUs (AMD EPYC).", "r²SCAN single point with density of states (32 atoms, 50 k-points, 400-point k-mesh for the density of states, spin-polarised): 1.7 min on 16 vCPUs (AMD EPYC).", "r²SCAN+SOC single point with density of states (32 atoms, 50 k-points, 400-point k-mesh for the density of states): 5.7 min on 16 vCPUs (AMD EPYC).", "Together these used 4.6 vCPU-hours."]}}